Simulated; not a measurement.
{"series": "Binding of L, with a charge of 0, to give Al(III) with 1 × L, at a net charge of +3", "what_changes": "the ligand L", "about": "These values are gathered from the members' own records, and the series may have further members that aren't given here. A pair of members is compared in the methods that have both. The methods disagree on it if two put it in opposite orders, each by more than any stated margin, and it's otherwise too close to tell if one is within that margin. Signs are counted likewise. A percentage is null where the mean size is within the margin. Agreement between methods doesn't show that they're right.", "quantities": [{"quantity": "log₁₀ K of binding, with 12 outer waters", "methods_and_checks": ["Single points in def2-TZVPD and SMD water, with any CCSD(T) in a local approximation (DLPNO) and near its basis limit, on B3LYP-D4's structures and vibrations of the lowest forms that a learned potential proposed, at 25 °C. Any CCSD(T) has ωB97M-V's outer waters. All methods share their arrangements, which scatter by about 6 kJ/mol a solute, so small differences between members may be chance. Against 553 binding constants that were measured, or follow from measured constants, ωB97M-V's values with 12 outer waters were 2.5 powers of ten off on average (50% of their mean size), with a mean error of +1.8. The other methods' average misses were: PBE0-D3(BJ) 3.3, r²SCAN-D4 2.9, CCSD(T) 2.5 (on 131). Between like-charged cases that differ only in the ion or the ligand, the 2741 changes were off by 67% of their measured mean size, and 92% of the 1754 of a power of ten or more had the right sign. Within one oxidation state, the 2708 changes were off by 67% of their measured mean size, and 92% of the 1736 of a power of ten or more had the right sign. The check of ωB97M-V, whose marks were 2 powers of ten, 50% and 85%, was missed."], "members": [{"member": "ethylene glycol, as C₂H₆O₂", "note": "[Al(H₂O)₆]³⁺ + C₂H₆O₂ ⇌ [Al(C₂H₆O₂)(H₂O)₅]³⁺ + H₂O.", "ωB97M-V": -1.4, "PBE0-D3(BJ)": -1.3, "r²SCAN-D4": -1.7, "CCSD(T)": -1.7}, {"member": "hydroxylamine, as NH₂OH", "note": "[Al(H₂O)₆]³⁺ + NH₂OH ⇌ [Al(NH₂OH)(H₂O)₅]³⁺ + H₂O.", "ωB97M-V": 4.3, "PBE0-D3(BJ)": 4.9, "r²SCAN-D4": 4.7, "CCSD(T)": 4.2}, {"member": "triethanolamine, as C₆H₁₅NO₃", "note": "[Al(H₂O)₆]³⁺ + C₆H₁₅NO₃ ⇌ [Al(C₆H₁₅NO₃)(H₂O)₅]³⁺ + H₂O.", "ωB97M-V": 7.4, "PBE0-D3(BJ)": 7.6, "r²SCAN-D4": 7.6}, {"member": "urea, as CH₄N₂O", "note": "[Al(H₂O)₆]³⁺ + CH₄N₂O ⇌ [Al(CH₄N₂O)(H₂O)₅]³⁺ + H₂O.", "ωB97M-V": 0.6, "PBE0-D3(BJ)": 0.8, "r²SCAN-D4": 0.6, "CCSD(T)": 0.2}], "agreement": {"margin": 0.5, "all methods": {"on_each_member's_sign": {"agree": 3, "disagree": 0, "too_close_to_tell": 1}, "on_each_pair's_order": {"agree": 6, "disagree": 0}}, "PBE0-D3(BJ) against ωB97M-V": {"on_each_member's_sign": {"agree": 4, "disagree": 0}, "on_each_pair's_order": {"agree": 6, "disagree": 0}, "mean_difference": 0.275, "mean_absolute_difference_as_percent_of_the_mean_size": 8.0, "mean_absolute_difference_in_changes_between_members_as_percent_of_their_mean_size": 5.0}, "r²SCAN-D4 against ωB97M-V": {"on_each_member's_sign": {"agree": 4, "disagree": 0}, "on_each_pair's_order": {"agree": 6, "disagree": 0}, "mean_difference": 0.075, "mean_absolute_difference_as_percent_of_the_mean_size": 6.6, "mean_absolute_difference_in_changes_between_members_as_percent_of_their_mean_size": 7.6}, "CCSD(T) against ωB97M-V": {"on_each_member's_sign": {"agree": 2, "disagree": 0, "too_close_to_tell": 1}, "on_each_pair's_order": {"agree": 3, "disagree": 0}, "mean_difference": -0.267, "mean_absolute_difference_as_percent_of_the_mean_size": 12.7, "mean_absolute_difference_in_changes_between_members_as_percent_of_their_mean_size": 5.3}}}, {"quantity": "log₁₀ K of binding, with no outer waters", "methods_and_checks": ["Single points in def2-TZVPD and SMD water, with any CCSD(T) in a local approximation (DLPNO) and near its basis limit, on B3LYP-D4's structures and vibrations of the lowest forms that a learned potential proposed, at 25 °C. Each species' form was chosen by ωB97M-V, allowing for outer waters, and so needn't be its lowest without them, or in another method. Against 553 binding constants that were measured, or follow from measured constants, ωB97M-V's values with no outer waters were 9.3 powers of ten off on average (185% of their mean size), with a mean error of +9.3. The other methods' average misses were: PBE0-D3(BJ) 10.0, r²SCAN-D4 10.1, LC-ωPBE-D3(BJ) 10.4, CCSD(T) 9.1 (on 188). Between like-charged cases that differ only in the ion or the ligand, the 2741 changes were off by 121% of their measured mean size, and 93% of the 1754 of a power of ten or more had the right sign. Within one oxidation state, the 2708 changes were off by 120% of their measured mean size, and 93% of the 1736 of a power of ten or more had the right sign. The check of ωB97M-V, whose marks were 2 powers of ten, 50% and 85%, was missed."], "members": [{"member": "ethylene glycol, as C₂H₆O₂", "note": "[Al(H₂O)₆]³⁺ + C₂H₆O₂ ⇌ [Al(C₂H₆O₂)(H₂O)₅]³⁺ + H₂O.", "ωB97M-V": 1.1, "PBE0-D3(BJ)": 1.4, "r²SCAN-D4": 1.2, "LC-ωPBE-D3(BJ)": 1.3, "CCSD(T)": 0.8}, {"member": "hydroxylamine, as NH₂OH", "note": "[Al(H₂O)₆]³⁺ + NH₂OH ⇌ [Al(NH₂OH)(H₂O)₅]³⁺ + H₂O.", "ωB97M-V": 4.9, "PBE0-D3(BJ)": 5.8, "r²SCAN-D4": 5.6, "LC-ωPBE-D3(BJ)": 5.8, "CCSD(T)": 4.8}, {"member": "triethanolamine, as C₆H₁₅NO₃", "note": "[Al(H₂O)₆]³⁺ + C₆H₁₅NO₃ ⇌ [Al(C₆H₁₅NO₃)(H₂O)₅]³⁺ + H₂O.", "ωB97M-V": 13.6, "PBE0-D3(BJ)": 14.4, "r²SCAN-D4": 14.2, "LC-ωPBE-D3(BJ)": 14.6}, {"member": "urea, as CH₄N₂O", "note": "[Al(H₂O)₆]³⁺ + CH₄N₂O ⇌ [Al(CH₄N₂O)(H₂O)₅]³⁺ + H₂O.", "ωB97M-V": 2.9, "PBE0-D3(BJ)": 3.1, "r²SCAN-D4": 2.8, "LC-ωPBE-D3(BJ)": 3.1, "CCSD(T)": 2.6}], "agreement": {"margin": 0.5, "all methods": {"on_each_member's_sign": {"agree": 4, "disagree": 0}, "on_each_pair's_order": {"agree": 6, "disagree": 0}}, "PBE0-D3(BJ) against ωB97M-V": {"on_each_member's_sign": {"agree": 4, "disagree": 0}, "on_each_pair's_order": {"agree": 6, "disagree": 0}, "mean_difference": 0.55, "mean_absolute_difference_as_percent_of_the_mean_size": 9.8, "mean_absolute_difference_in_changes_between_members_as_percent_of_their_mean_size": 6.6}, "r²SCAN-D4 against ωB97M-V": {"on_each_member's_sign": {"agree": 4, "disagree": 0}, "on_each_pair's_order": {"agree": 6, "disagree": 0}, "mean_difference": 0.325, "mean_absolute_difference_as_percent_of_the_mean_size": 6.7, "mean_absolute_difference_in_changes_between_members_as_percent_of_their_mean_size": 7.3}, "LC-ωPBE-D3(BJ) against ωB97M-V": {"on_each_member's_sign": {"agree": 4, "disagree": 0}, "on_each_pair's_order": {"agree": 6, "disagree": 0}, "mean_difference": 0.575, "mean_absolute_difference_as_percent_of_the_mean_size": 10.2, "mean_absolute_difference_in_changes_between_members_as_percent_of_their_mean_size": 7.8}, "CCSD(T) against ωB97M-V": {"on_each_member's_sign": {"agree": 3, "disagree": 0}, "on_each_pair's_order": {"agree": 3, "disagree": 0}, "mean_difference": -0.233, "mean_absolute_difference_as_percent_of_the_mean_size": 7.9, "mean_absolute_difference_in_changes_between_members_as_percent_of_their_mean_size": 5.3}}}, {"quantity": "the product's shortest bond from the centre to that ligand, in Å", "methods_and_checks": ["B3LYP-D4 in C-PCM water, with no outer waters. Each species' form was chosen by ωB97M-V, allowing for outer waters, and so needn't be its lowest without them, or in another method."], "members": [{"member": "ethylene glycol, as C₂H₆O₂", "note": "In [Al(C₂H₆O₂)(H₂O)₅]³⁺.", "B3LYP-D4": 1.924}, {"member": "hydroxylamine, as NH₂OH", "note": "In [Al(NH₂OH)(H₂O)₅]³⁺.", "B3LYP-D4": 1.834}, {"member": "triethanolamine, as C₆H₁₅NO₃", "note": "In [Al(C₆H₁₅NO₃)(H₂O)₅]³⁺.", "B3LYP-D4": 1.769}, {"member": "urea, as CH₄N₂O", "note": "In [Al(CH₄N₂O)(H₂O)₅]³⁺.", "B3LYP-D4": 1.824}]}]}